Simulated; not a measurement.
{"formula": "CaIrPd", "space_group": "Imma", "property": "relaxed structure and formation energy", "method": {"name": "r²SCAN", "program": "dft", "known_error": "On alloys and other crystals with few anions or none in our tests, it missed measured formation enthalpies by 0.05 eV per atom and volumes by 1.5% on average. Its competing phases and elements may have used any of our builds. Put on one zero, their energies agreed within 0.13 meV per atom in nine of ten, but about one magnetic run in fifty ended in another state."}, "notes": ["A learned potential took the relaxation's first steps, and DFT finished it. No distortion of lower symmetry was looked for, except any that an order of spins or orbitals brings, so the crystal may be unstable against one.", "The values with spin–orbit coupling rest on a further run, with no atom moved. All the others leave it out.", "The hull is built from a list of measured and predicted phases of these elements, in the same method. Most of those were relaxed by a learned potential and then loosely by DFT, which in a few left the potential's cell as it was.", "In our tests the cohesive energies of 22 transition metals missed by 0.4 eV per atom on average, and a compound carries its elements' errors in proportion.", "The states at the Fermi level are averaged over about 0.1 eV.", "The formation energy is relative to fcc Ca, fcc Ir and fcc Pd (ferromagnetic in r²SCAN, unlike the real metal; the moments lower that metal by about 10 meV per Pd atom).", "Our list of phases has no other structure of this formula, so none was compared."], "values": {"formation_energy_eV_per_atom": -0.582, "energy_above_hull_meV_per_atom": 48, "cohesive_energy_eV_per_atom": 5.02, "band_gap_eV": 0.0, "states_at_fermi_level_per_eV_per_atom": 0.48, "unenhanced_sommerfeld_coefficient_mJ_per_K2_per_mol_of_atoms": 1.13, "density_g_per_cm3": 10.3, "volume_Å3_per_atom": 18.2, "magnetic_order": "none", "formation_energy_with_spin_orbit_eV_per_atom": -0.583, "band_gap_with_spin_orbit_eV": 0.0, "states_at_fermi_level_with_spin_orbit_per_eV_per_atom": 0.52, "dimensions_of_bonding": 3, "is_polar": false, "nearest_neighbours_Å": {"Ir–Ir": 2.57, "Ir–Pd": 2.71, "Ca–Pd": 3.05}, "neighbours": {"Ca": "6 Pd (4 at 3.05 and 2 at 3.28 Å), 6 Ir at 3.17 Å and 4 Ca (2 at 3.28 and 2 at 3.30 Å)", "Ir": "2 Ir at 2.57 Å, 4 Pd at 2.71 Å and 6 Ca at 3.17 Å [icosahedron]", "Pd": "4 Ir at 2.71 Å, 2 Pd at 2.71 Å and 6 Ca (4 at 3.05 and 2 at 3.28 Å) [icosahedron]"}, "lowest_mixture_of_other_formulas": [{"formula": "CaIr2", "space_group": "P6_3/mmc", "share_of_atoms": 0.5, "formation_energy_eV_per_atom": -0.545, "structure_is_by_analogy": true}, {"formula": "CaPd2", "space_group": "Fd-3m", "share_of_atoms": 0.5, "formation_energy_eV_per_atom": -0.716, "structure_is_from": "the Materials Project"}], "energy_above_that_mixture_meV_per_atom": 48}, "structure": {"cell": {"a": 5.135, "b": 5.422, "c": 7.847}, "sites": [["Ca", "4e", 0, 0.25, 0.6197], ["Ir", "4c", 0.25, 0.25, 0.25], ["Pd", "4a", 0, 0, 0]], "relaxed_in": "r²SCAN", "before_relaxation": {"source": "a calculated one from the Alexandria database", "space_group": "Imma", "cell": {"a": 5.179, "b": 5.483, "c": 7.892}, "sites": [["Ca", "4e", 0, 0.25, 0.62], ["Ir", "4c", 0.25, 0.25, 0.25], ["Pd", "4a", 0, 0, 0]]}}, "notes_on_the_results": {"notes": ["No lower state came from starting with parallel or opposed spins."]}, "run_times": {"relaxation_and_ground_state": ["The learned potential PET-MAD, first guess at the structure, which DFT may not use (6 atoms): 8 s on 4 vCPUs (Intel Xeon).", "r²SCAN single point, 11 runs: from 7 s (6 atoms, 300 k-points, spin-polarised, light settings) to 55 s (12 atoms, 150 k-points, spin-polarised, light settings) on 4 vCPUs, summing to 5.0 min.", "r²SCAN single point, 2 runs (12 atoms, 192 k-points, spin-polarised, light settings): 14 to 28 s each on 16 vCPUs (Intel Xeon).", "r²SCAN relaxation (6 atoms, 384 k-points, 5 steps): 28 s on 4 vCPUs (Intel Xeon).", "r²SCAN relaxation (6 atoms, 10×10×10 k-mesh, 4 steps): 8 s on 16 vCPUs (AMD EPYC).", "r²SCAN single point with band energies (6 atoms, 384 k-points, bands at 322 k-points): 13 s on 16 vCPUs (Intel Xeon).", "r²SCAN single point with density of states (6 atoms, 6×6×6 k-mesh, 12×12×12 k-mesh for the density of states): 25 s on 4 vCPUs (Intel Xeon).", "r²SCAN+SOC single point with density of states (6 atoms, 6×6×6 k-mesh, 12×12×12 k-mesh for the density of states): 18 s on 16 vCPUs (AMD EPYC).", "Together these used 46 vCPU-minutes."]}}